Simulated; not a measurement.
{"formula": "RbBeScTe3", "space_group": "Cmcm", "property": "relaxed structure and formation energy", "method": {"name": "r²SCAN+rVV10", "program": "dft"}, "notes": ["A learned potential took the relaxation's first steps, and DFT finished it. No distortion of lower symmetry was looked for, except any that an order of spins or orbitals brings, so the crystal may be unstable against one.", "The values with spin–orbit coupling rest on a further run, with no atom moved. All the others leave it out.", "The hull is built from a list of measured and predicted phases of these elements, in the same method. Most of those were relaxed by a learned potential and then loosely by DFT, which in a few left the potential's cell as it was.", "In our tests the cohesive energies of 22 transition metals missed by 0.4 eV per atom on average, and a compound carries its elements' errors in proportion.", "A label such as Te1 counts that element's sites, in the structure's order.", "The formation energy is relative to bcc Rb, hcp Be, hcp Sc (ferromagnetic in r²SCAN+rVV10, unlike the real metal; the moments lower that metal by about 40 meV per Sc atom) and trigonal Te.", "Our list of phases has no other structure of this formula, so none was compared.", "Without spin–orbit coupling, a narrow gap in r²SCAN+rVV10 of a compound of Sb, Te, Hg or Tl can be too wide as well as too narrow.", "With spin–orbit coupling a gap in r²SCAN+rVV10 is usually too narrow, so it needn't be nearer the real one than the gap without."], "values": {"formation_energy_eV_per_atom": -1.131, "energy_above_hull_meV_per_atom": 6, "cohesive_energy_eV_per_atom": 3.87, "band_gap_eV": 1.15, "gap_is_direct": false, "least_direct_gap_eV": 1.21, "density_g_per_cm3": 4.72, "volume_Å3_per_atom": 30.6, "magnetic_order": "none", "formation_energy_with_spin_orbit_eV_per_atom": -1.122, "band_gap_with_spin_orbit_eV": 0.95, "least_direct_gap_with_spin_orbit_eV": 1.01, "dimensions_of_bonding": 3, "is_polar": false, "nearest_neighbours_Å": {"Be–Te": 2.46, "Sc–Te": 2.91, "Rb–Te": 3.63}, "neighbours": {"Rb": "8 Te (2 at 3.63, 4 at 3.65 and 2 at 3.99 Å)", "Be": "4 Te (2 at 2.46 and 2 at 2.57 Å) [BeTe₄ tetrahedron, angles 108 to 115°]", "Sc": "6 Te (2 at 2.91 and 4 at 2.92 Å) [ScTe₆ octahedron]", "Te1": "2 Be at 2.57 Å (108° apart), 2 Sc at 2.91 Å and 2 Rb at 3.63 Å", "Te2": "1 Be at 2.46 Å, 2 Sc at 2.92 Å and 3 Rb (2 at 3.65 and 1 at 3.99 Å)"}, "shortest_distances_of_other_pairs_Å": {"Be–Sc": 3.51}, "lowest_mixture_of_other_formulas": [{"formula": "RbScTe2", "space_group": "R-3m", "share_of_atoms": 0.667, "formation_energy_eV_per_atom": -1.474, "structure_is_by_analogy": true}, {"formula": "BeTe", "space_group": "F-43m", "share_of_atoms": 0.333, "formation_energy_eV_per_atom": -0.461, "structure_is_from": "the Materials Project"}], "energy_above_that_mixture_meV_per_atom": 6}, "structure": {"cell": {"a": 4.143, "b": 16.012, "c": 11.071}, "sites": [["Rb", "4c", 0, 0.2566, 0.25], ["Be", "4c", 0, 0.5376, 0.25], ["Sc", "4a", 0, 0, 0], ["Te", "4c", 0, 0.943, 0.25], ["Te", "8f", 0, 0.3794, 0.5634]], "relaxed_in": "r²SCAN+rVV10", "before_relaxation": {"source": "a calculated one from the Open Quantum Materials Database", "space_group": "Cmcm", "cell": {"a": 4.157, "b": 16.539, "c": 11.138}, "sites": [["Rb", "4c", 0, 0.254, 0.25], ["Be", "4c", 0, 0.5334, 0.25], ["Sc", "4a", 0, 0, 0], ["Te", "4c", 0, 0.942, 0.25], ["Te", "8f", 0, 0.3835, 0.5663]]}}, "notes_on_the_results": {"notes": ["Through its 4 Te, Be shares edges with 4 Sc, and corners with 2 Be (Be–Te–Be 108°). Through its 6 Te, Sc shares edges with 4 Be and 2 Sc, and corners with 2 Sc (Sc–Te–Sc 144°). That count leaves out Rb.", "The relaxed crystal is itself among the listed phases, one from OQMD.", "No moments survive from a start with parallel spins.", "The band gap is indirect, from Γ to the zone-boundary point k = (0, 1, 0). The least direct gap lies at Γ. Here k is in the reciprocal axes of the conventional cell."], "on_the_method": {"known_error": "On compounds with a large volume per atom in our tests, it missed measured formation enthalpies by 0.06 eV per atom and volumes by 1.7% on average. Its competing phases and elements may have used any of our builds. Put on one zero, their energies agreed within 0.13 meV per atom in nine of ten, but about one magnetic run in fifty ended in another state."}}, "run_times": {"relaxation_and_ground_state": ["The learned potential PET-MAD, first guess at the structure, which DFT may not use (12 atoms): 13 s on 4 vCPUs (Intel Xeon).", "r²SCAN+rVV10 single point, 3 runs (12 atoms): from 16 s (20 k-points) to 21 s (120 k-points) on 4 vCPUs (Intel Xeon), summing to 56 s.", "r²SCAN+rVV10 relaxation (12 atoms, 24 k-points, 6 steps): 24 s on 4 vCPUs (Intel Xeon).", "r²SCAN+rVV10 single point with band energies (12 atoms, 24 k-points, bands at 49 k-points): 5 s on 16 vCPUs (AMD EPYC).", "r²SCAN+rVV10 single point with band energies (12 atoms, 24 k-points, bands at 8 k-points): 14 s on 4 vCPUs (Intel Xeon).", "r²SCAN+rVV10+SOC single point with band energies, 2 runs (12 atoms, 20 k-points): 12 s (bands at 9 k-points) and 14 s (with a search for the band edges over many further k-points) on 16 vCPUs (Intel Xeon).", "Together these used 15 vCPU-minutes."]}}